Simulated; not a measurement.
{"formula": "SiO2", "space_group": "I-42d", "property": "lattice thermal conductivity", "of": {"temperature_K": 600}, "method": {"name": "the phonons' Boltzmann equation with three-phonon, four-phonon and isotope scattering, and wave-like tunnelling between branches, on forces from r²SCAN", "program": "The DFT code, and phono3py 4.13, with our own scripts for the force constants, the four-phonon rates and the isotopes' scattering", "known_error": "In our test of r²SCAN near 300 K on 44 crystals that are bonded in three dimensions, it lay typically 13% above single crystals' measured values and 50% above polycrystals', and one in ten was off by a factor of 2. Our first tests had four-phonon rates from the quartic constants alone. With this record's method, on r²SCAN's or r²SCAN+rVV10's forces from the DFT code, 68 crystals' conductivities near 300 K lay a median of 12% above their measured values, and missed them by a factor of 1.3 on average. Most of those have no molecular ion."}, "notes": ["The conductivity is a mean over directions, for the perfect lattice as it is at 0 K, whether or not that survives to this temperature.", "The force constants were fitted to the forces in 156 randomly displaced supercells, with Born charges found by perturbation theory with r²SCAN.", "The strongest bonds set the cubic forces' share, which says little of a loosely held atom.", "The carriers' medians are weighted by the heat that each mode carries, and that of the free path needn't be the product of the other two. These medians follow whichever modes still carry the heat, so more scattering can raise them.", "Branches are counted from the lowest at each wavevector.", "The phonons' mesh has 2,178 wavevectors, and a listed mode's share of the heat is that of all its equivalent wavevectors together. The modes nearest Γ also stand for the longer waves that the mesh misses, so their shares, and those of the lowest frequencies, depend on the mesh.", "Tunnelling between branches is in the conductivity, and is left out of the shares of the heat and of the medians. Tunnelling isn't calculated again for any figure in grains, with one isotope or without four-phonon scattering.", "The grains' walls are taken to scatter every phonon.", "Wavevectors q are in the reciprocal axes of the conventional cell.", "The remaining notes are on the crystal's structure and ground state.", "A real form can lie above another if it is made at high pressure or temperature. DFT can also misrank two forms, as r²SCAN puts rutile above anatase, and hcp Co above bcc.", "The gap in r²SCAN is typically 20 to 30% too narrow, by our tests."], "caution": "The crystal's structure or ground state is in some doubt; see the notes after the results.", "values": {"conductivity_W_per_m_K": 8.0, "conductivity_by_axis_W_per_m_K": {"a": 8.5, "b": 8.5, "c": 7.0}, "isotopically_pure_conductivity_W_per_m_K": 8.0, "conductivity_in_100_nm_grains_W_per_m_K": 7.3, "lattice_thermal_diffusivity_mm2_per_s": 3.5, "isochoric_heat_capacity_MJ_per_m3_K": 2.3, "heat_carriers": {"median_free_path_nm": null, "median_speed_km_per_s": 5.6, "median_lifetime_ps": null, "percent_of_heat_capacity_that_carries_half_the_heat": null}, "frequency_below_which_heat_is_carried_cm-1": {"50%": 125, "90%": 384}, "percent_of_heat_by_frequency_cm-1": {"0 to 100": 36, "100 to 200": 36, "200 to 300": 13, "300 to 400": 7, "400 to 500": 2, "500 to 600": 3, "over 600": 4}, "percent_of_heat_by_branch": {"1": 19, "2": 29, "3": 26, "4": 6, "5": 5, "6": 3, "7 to 18": 12}, "modes_that_carry_the_most_heat": [{"branch": 3, "at": "q = (1/11, 0, 0)", "equivalent_wavevectors": 4, "frequency_cm-1": 40, "speed_km_per_s": 6.4, "lifetime_ps": null, "percent_of_heat": null}, {"branch": 3, "at": "q = (0, 0, 1/9)", "equivalent_wavevectors": 2, "frequency_cm-1": 33, "speed_km_per_s": 6.6, "lifetime_ps": null, "percent_of_heat": null}, {"branch": 2, "at": "q = (1/11, 0, 1/9)", "equivalent_wavevectors": 8, "frequency_cm-1": 31, "speed_km_per_s": 4.4, "lifetime_ps": null, "percent_of_heat": null}, {"branch": 3, "at": "q = (1/11, 0, 1/9)", "equivalent_wavevectors": 8, "frequency_cm-1": 48, "speed_km_per_s": 6.4, "lifetime_ps": null, "percent_of_heat": null}, {"branch": 2, "at": "q = (1/11, 0, 0)", "equivalent_wavevectors": 4, "frequency_cm-1": 22, "speed_km_per_s": 4.0, "lifetime_ps": null, "percent_of_heat": null}, {"branch": 3, "at": "q = (2/11, 1/11, 1/9)", "equivalent_wavevectors": 16, "frequency_cm-1": 85, "speed_km_per_s": 6.4, "lifetime_ps": null, "percent_of_heat": null}, {"branch": 2, "at": "q = (1/11, 1/11, 1/9)", "equivalent_wavevectors": 8, "frequency_cm-1": 49, "speed_km_per_s": 4.9, "lifetime_ps": null, "percent_of_heat": null}, {"branch": 2, "at": "q = (1/11, 0, 2/9)", "equivalent_wavevectors": 8, "frequency_cm-1": 51, "speed_km_per_s": 5.1, "lifetime_ps": null, "percent_of_heat": null}], "heat_capacity_weighted_anharmonic_linewidth_percent_of_frequency": 3.5, "cubic_forces_at_classical_thermal_displacements_percent_of_harmonic": 17, "four_phonon_percent_of_heat_carrying_phonons_scattering": 15, "tunnelling_percent_of_conductivity": 9}, "structure": {"cell": {"a": 4.951, "c": 7.315}, "sites": [["Si", "4a", 0, 0, 0], ["O", "8d", 0.0972, 0.25, 0.125]], "relaxed_in": "r²SCAN", "starting_structure": "a calculated one from the Materials Project"}, "ground_state": {"method": "r²SCAN", "program": "dft", "energy_above_hull_meV_per_atom": 6, "magnetic_order": "none"}, "notes_on_the_results": {"notes": ["The isotopes' scattering is by Tamura's formula, with each atom's density of modes from our own sum over 55,555 wavevectors, in place of phono3py's widths.", "The four-phonon rates are our own sum of the golden rule. Beside the quartic constants, their amplitude has the cubic ones in second order, which cancel much of the quartic term where stiff bonds swing.", "Resonances, which the three-phonon rates already count, are subtracted from the four-phonon ones, and a rate that then falls below zero is set to zero.", "In a piezoelectric crystal single modes' lifetimes are sensitive to the dynamical quadrupoles, which are left out. So the listed modes have no lifetimes or shares of the heat, and only the speed is given for the carriers.", "The conductivity would be 21% higher without four-phonon scattering, and 7% lower in the relaxation-time approximation.", "Our own correction for the longest sound waves, which phono3py's mesh samples poorly, gives 3% of the conductivity.", "A separate calculation of its harmonic spectrum, by frozen waves, found no imaginary mode at its own wavevectors.", "The remaining notes are on the crystal's structure and ground state.", "The crystal lies 6 meV per atom above another structure of this formula, a measured one (COD 9005017) in space group P3_221."]}, "run_times": {"this_property": ["Drawing of randomly displaced supercells: 1 s on 4 vCPUs (Intel Xeon).", "r²SCAN single point, 160 runs: from 4 s (18 atoms, 12 k-points) to 11 s (30 atoms, 12 k-points) on 4 vCPUs (AMD EPYC), summing to 19 min.", "r²SCAN DFPT permittivity and Born charges with their ground state (6 atoms, 5×5×5 k-mesh, 5×5×5 k-mesh for the density and further k-points of its own for the field's response): 7 s on 4 vCPUs (AMD EPYC).", "phono3py and our own script, phonon Boltzmann transport with three-phonon scattering and randomly sampled four-phonon processes, after a fit of force constants to given forces (6 atoms, 2,178 three-phonon q-points): 13 min on 16 vCPUs (AMD EPYC).", "Together these used 4.8 vCPU-hours."]}}